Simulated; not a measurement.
{"formula": "ZrNCl", "space_group": "Pmmn", "property": "band gap under pressure", "method": {"name": "r²SCAN+rVV10, from cells of slightly less and more volume with the shape and atoms relaxed, at 0 K", "program": "dft", "known_error": "In our tests of r²SCAN on nine mostly stiff crystals without moments, the gap's dE/d ln V was on average 1.0 eV from the measured one and its dE/dP 7 meV per GPa, though a soft crystal's error per GPa can be many times that."}, "notes": ["Its molecules, chains or layers are only weakly bound to one another, so the modulus, and any slope per GPa, is rough.", "The remaining notes are on the crystal's structure and ground state.", "The gap in r²SCAN+rVV10 is typically 20 to 30% too narrow, by our tests."], "caution": "Some of these results are doubtful; see the notes after them.", "values": {"gap_slope_with_pressure_meV_per_GPa": -3.1, "gap_slope_with_log_volume_eV": 0.08, "least_direct_gap_slope_with_log_volume_eV": 0.08, "hydrostatic_bulk_modulus_GPa": 26.8}, "structure": {"origin_choice": 2, "cell": {"a": 3.536, "b": 4.118, "c": 8.095}, "sites": [["Zr", "2a", 0.25, 0.25, 0.1108], ["N", "2b", 0.25, 0.75, 0.0387], ["Cl", "2b", 0.25, 0.75, 0.6518]], "relaxed_in": "r²SCAN+rVV10", "starting_structure": "a calculated one from the Materials Cloud three-dimensional crystals database, as copied in the data set Massive Atomic Diversity"}, "ground_state": {"method": "r²SCAN+rVV10", "program": "dft", "energy_above_hull_meV_per_atom": 59, "band_gap_eV": 2.23, "magnetic_order": "none"}, "notes_on_the_results": {"notes": ["With 2% less and more volume (steps of 0.02 in ln V), and the shape and atoms relaxed, the pressure changes by +0.61 and −0.46 GPa, which is a bulk modulus of 26.8 GPa. Each 1% of volume changes a by 0.05%, b by 0.05% and c by 0.89%.", "The r²SCAN+rVV10 gap changes by −3 meV when squeezed and by 0 meV when stretched, so dE/d ln V is 0.08 eV and dE/dP is −3.1 meV per GPa. The two sides differ, so that slope is rough.", "The gap stays direct, so the least direct gap has nearly the same slope.", "A slope of under 1 eV in the volume is within the method's error, so even its sign is unsure.", "The remaining notes are on the crystal's structure and ground state.", "The crystal lies 59 meV per atom above another structure of this formula, a measured one (COD 1521250) in space group R-3m."]}, "run_times": {"this_property": ["r²SCAN+rVV10 relaxation in a fixed cell, 6 runs (6 atoms, 336 k-points): from 7 s (4 steps) to 12 s (5 steps) on 16 vCPUs, summing to 53 s.", "r²SCAN+rVV10 single point with band energies, 3 runs (6 atoms, 80 k-points): from 7 s (bands at 70 k-points) to 7 s (bands at 56 k-points) on 4 vCPUs (AMD EPYC), summing to 21 s.", "Together these used 16 vCPU-minutes."]}}